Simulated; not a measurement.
{"formula": "Ca2CeVO6", "space_group": "P2_1/c", "property": "Bader charges", "method": {"name": "r²SCAN+U (U = 1 eV on Ce and 1 eV on V), with Bader's analysis of the density", "program": "our DFT code", "known_error": "In our tests on over 100 crystals, our DFT code's and VASP's mean charges of an element differed by 0.01 e in the median, and by about 0.3 e at most, in perchlorates, where our DFT code's match a calculation with all the electrons."}, "notes": ["A Bader charge is not an oxidation state: in a salt it's usually smaller, and in an alloy it also counts how the atoms share the space.", "Our own script averages the atoms' charges, and gives any maximum of the density on a bond between two like atoms of a non-metal or metalloid to those atoms.", "The remaining notes are on the crystal's structure and ground state.", "r²SCAN+U can choose the wrong magnetic order, or give one to a crystal that really has none.", "A U can give moments to a compound with one d electron that really has none, as it does the metal SrVO₃, and VO₂, whose ions really pair."], "structure": {"cell": {"a": 5.551, "b": 5.791, "c": 9.683, "beta": 124.97}, "sites": [["Ca", "4e", 0.2652, 0.0546, 0.746], ["Ce", "2a", 0, 0, 0], ["V", "2d", 0.5, 0, 0.5], ["O", "4e", 0.1683, 0.0444, 0.2777], ["O", "4e", 0.2667, 0.6896, 0.0525], ["O", "4e", 0.3809, 0.2165, 0.0661]], "relaxed_in": "r²SCAN+U (U = 1 eV on Ce and 1 eV on V)", "starting_structure": "a calculated one from the Alexandria database"}, "values": {"mean_charges_e": {"Ca": 1.59, "Ce": 2.31, "V": 2.24, "O": -1.29}, "mean_basin_volumes_Å3": {"Ca": 11.8, "Ce": 15.2, "V": 6.9, "O": 13.6}}, "ground_state": {"method": "r²SCAN+U", "program": "our DFT code", "energy_above_hull_meV_per_atom": 99, "magnetic_order": "antiferromagnetic"}, "run_times": {"this_property": ["Our DFT code, r²SCAN+U single point with Bader charges (40 atoms, 96 k-points, spin-polarised): 3.1 min on 16 vCPUs (Intel Xeon)."]}}